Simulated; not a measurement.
{"material": "amorphous In₅₆Al₂₄Zn₂₀ oxide", "nominal_atomic_percent": {"Al": 10.0, "In": 23.33, "O": 58.33, "Zn": 8.33}, "how_its_cells_were_made": "The learned potential PET-MAD-S 1.6 cooled 6 melts of about 100 atoms (starting temperature 3100 to 3600 K) at 69 to 79 K/ps, with its pressure corrected to DFT's, to 45% of their starting temperature, and then to 300 K in a few ps. VASP, in r²SCAN+rVV10 without spin, then relaxed each glass's atoms and volume at 0 K. Springs kept the hot anions from pairing. So fast a quench leaves more disorder than a real glass has, and the composition may really crystallise or unmix.", "cell": "Number 6 of 6. One cell's values scatter about the glass's.", "atoms_in_the_cell": {"Al": 10, "In": 22, "O": 56, "Zn": 8}, "structure": {"method": "A learned potential's quench, last relaxed in r²SCAN+rVV10 by our DFT code.", "cubic_cell_side_angstrom": 10.599, "positions_angstrom": {"Al": [[5.17, 4.65, 2.29], [1.55, 4.41, 5.83], [8.38, 4.43, 3.46], [0.65, 4.53, 2.43], [2.89, 3.25, 0.32], [6.98, 6.83, 8.97], [2.33, 7.99, 9.65], [7.81, 2.85, 6.17], [7.48, 0.2, 7.75], [6.06, 0.85, 4.72]], "In": [[9.68, 7.19, 3.97], [9.71, 2.0, 0.76], [9.39, 8.75, 9.89], [10.48, 1.95, 4.41], [0.59, 2.62, 8.45], [3.72, 6.56, 4.39], [1.81, 7.84, 6.3], [4.34, 9.85, 7.81], [6.82, 7.33, 2.52], [1.95, 0.05, 0.02], [6.31, 8.53, 5.51], [9.27, 6.05, 6.94], [6.51, 2.11, 1.99], [7.8, 3.38, 9.05], [4.66, 3.12, 7.0], [1.33, 9.92, 3.55], [0.76, 5.46, 9.28], [8.85, 10.15, 2.85], [1.23, 7.4, 1.65], [10.31, 10.09, 6.72], [3.0, 2.85, 3.7], [4.49, 10.31, 2.46]], "O": [[6.9, 10.42, 6.14], [7.47, 5.32, 9.87], [5.6, 8.74, 1.57], [4.93, 5.11, 6.55], [8.9, 9.81, 8.14], [7.43, 8.09, 10.08], [8.73, 3.03, 4.7], [6.12, 10.56, 8.85], [5.58, 6.07, 1.43], [3.87, 4.75, 3.43], [4.54, 3.73, 0.89], [5.61, 3.18, 8.91], [2.81, 3.17, 5.96], [3.4, 9.35, 9.58], [5.78, 6.82, 4.38], [5.2, 6.6, 9.26], [6.18, 2.37, 5.7], [0.97, 3.78, 4.24], [1.76, 9.76, 7.03], [10.1, 10.42, 4.71], [0.34, 5.64, 0.76], [7.86, 4.36, 7.1], [0.38, 1.59, 6.68], [3.89, 1.18, 7.4], [0.84, 8.71, 10.34], [2.39, 5.93, 5.82], [7.28, 7.11, 7.2], [2.46, 8.25, 4.27], [7.74, 2.45, 0.35], [9.84, 3.66, 9.69], [2.56, 9.85, 1.85], [7.92, 8.51, 3.9], [8.5, 5.64, 4.88], [7.32, 0.85, 3.43], [2.19, 6.91, 8.31], [5.56, 0.66, 0.87], [2.83, 7.01, 0.43], [4.77, 1.74, 3.37], [2.0, 1.1, 4.35], [10.48, 8.65, 2.62], [0.38, 4.58, 7.17], [8.63, 10.18, 0.73], [10.3, 7.72, 5.98], [6.7, 4.01, 2.9], [8.48, 6.09, 2.36], [0.82, 6.11, 3.25], [4.43, 8.15, 6.68], [9.77, 6.79, 8.87], [1.91, 3.41, 1.79], [8.16, 1.81, 7.59], [0.34, 1.09, 9.88], [9.61, 3.8, 2.25], [5.1, 9.95, 4.42], [3.21, 1.63, 10.42], [2.13, 3.88, 9.42], [10.42, 1.03, 2.45]], "Zn": [[4.7, 7.5, 0.4], [6.73, 9.84, 0.18], [2.31, 1.09, 6.3], [8.96, 5.31, 0.61], [4.09, 6.41, 7.65], [5.48, 4.82, 10.13], [5.04, 1.5, 9.77], [6.64, 5.61, 5.91]]}}, "density": {"method": "The volume that VASP's r²SCAN+rVV10 gave after the learned potential's quench.", "known_error": "It was 4% from the measured density (root mean square) in 45 oxide glasses and dense films.", "g_per_cm3": 5.88}, "thermal_conductivity": {"method": "Calculated by the harmonic theory of Allen and Feldman, in r²SCAN+rVV10 without spin, by our plane-wave PAW DFT code. That relaxed the cell's atoms again at its volume, to 0.003 eV/Å, and found its force constants by perturbation theory, at 500 eV and Γ. They were interpolated to 4×4×4 wavevectors, with the long-ranged forces of the Born charges. A mode's diffusivity sums its couplings to the others by the heat flux, and we gave that sum's delta function a Gaussian's standard deviation of 1.1 meV, which is four spacings of the lower half of the modes. The modes have Bose–Einstein statistics, and the structure is frozen at every temperature. Anharmonicity, the long free paths of sound waves, any electrons' heat and a film's interfaces are left out.", "known_error": "It usually reads low, and it failed its check on films. For about 55 bulk oxide glasses at room temperature, it gave a median 0.8 of the measured value, and 0.65 to 1.1 for eight in ten. About a quarter of those were measured as diffusivities, which we multiplied by our own heat capacities. For 19 oxide and nitride films the median was 0.8 too, but that range was 0.5 to 1.6, and it predicted the changes between one laboratory's films no better than assuming none. In–Zn and In–Ga–Zn oxides read 0.45 to 0.75, and no oxide of Hf or Zr could be checked. Other temperatures are nearly unchecked, and the cold values can be much lower still, as Si₃N₄'s was at 100 K.", "cautions": ["Some of these results are doubtful; see the notes after them."], "at_300_k_w_per_m_k": 0.778, "along_x_y_and_z_at_300_k_w_per_m_k": [0.767, 0.782, 0.784], "by_temperature_w_per_m_k": {"100 K": 0.424, "150 K": 0.564, "200 K": 0.662, "250 K": 0.73, "300 K": 0.778, "400 K": 0.837, "500 K": 0.869, "600 K": 0.888}, "notes_on_the_results": {"cautions": ["In this cell, some interpolated modes away from Γ are imaginary, and are left out."]}}, "dielectric_response": {"method": "Perturbation theory in r²SCAN+rVV10 by our DFT code, on a shifted 2×2×2 mesh, with the ions' part from the harmonic modes at Γ. One soft mode can dominate that part in a cell.", "known_error": "These weren't themselves checked against measurements. In 356 oxide cells both constants were a median 2% above those of a method in VASP, whose static constant erred by about 25% against measured oxides. That one was 1.6 to 1.8 times too high for five of nine films with much La or Zr, and only 0.4 to 0.6 of the four highest measured constants, those of Nb₂O₅, SrTa₂O₆, LaLuO₃ and a bismuth borate.", "electronic_dielectric_constant": 3.99, "static_dielectric_constant": 18.0, "mean_born_charges_e": {"Al": 2.76, "In": 3.21, "O": -2.06, "Zn": 2.17}}, "run_times": ["r²SCAN+rVV10 relaxation, perturbation theory with a field and Allen–Feldman sums in our DFT code (96 atoms): 472 s on 16 vCPUs (AMD EPYC)."]}